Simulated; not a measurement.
{"material": "amorphous Si₆₂Al₁₈P₁₃Mg₇ oxide", "nominal_atomic_percent": {"Al": 6.2, "Mg": 2.41, "O": 65.58, "P": 4.48, "Si": 21.34}, "how_its_cells_were_made": "The learned potential PET-MAD-S 1.6 cooled 6 melts of about 99 atoms (starting temperature 4000 to 4400 K) at 87 to 97 K/ps, with its pressure corrected to DFT's, to 45% of their starting temperature, and then to 300 K in a few ps. VASP, in r²SCAN+rVV10 without spin, then relaxed each glass's atoms and volume at 0 K. Springs kept the hot anions from pairing. So fast a quench leaves more disorder than a real glass has, and the composition may really crystallise or unmix.", "cell": "Number 4 of 6. One cell's values scatter about the glass's.", "atoms_in_the_cell": {"Al": 5, "Mg": 3, "O": 65, "P": 5, "Si": 21}, "structure": {"method": "A learned potential's quench, last relaxed in r²SCAN+rVV10 by our DFT code.", "cubic_cell_side_angstrom": 11.292, "positions_angstrom": {"Al": [[7.3, 5.26, 5.08], [0.36, 9.85, 2.44], [5.63, 5.94, 9.44], [2.4, 7.71, 1.23], [6.48, 8.95, 2.12]], "Mg": [[3.94, 10.22, 9.12], [3.78, 9.35, 6.3], [6.36, 2.84, 10.95]], "O": [[7.5, 4.27, 3.63], [0.63, 8.89, 6.35], [10.49, 9.86, 1.2], [6.3, 6.46, 4.33], [8.88, 5.87, 5.76], [6.97, 8.15, 5.88], [1.12, 5.83, 3.94], [6.56, 7.41, 9.21], [5.49, 0.83, 4.07], [6.18, 10.42, 1.13], [0.8, 1.14, 5.62], [3.18, 0.1, 11.08], [4.49, 7.75, 5.51], [9.41, 9.26, 5.95], [1.58, 3.56, 5.1], [0.2, 11.07, 7.84], [2.26, 6.94, 8.58], [8.27, 10.1, 11.07], [4.5, 5.71, 8.12], [3.5, 10.43, 4.74], [4.87, 5.8, 10.96], [9.46, 5.24, 10.91], [1.57, 10.93, 1.74], [3.51, 6.57, 1.81], [3.27, 9.26, 0.97], [8.07, 5.79, 1.75], [5.88, 7.63, 1.24], [10.62, 7.62, 4.33], [6.74, 4.57, 6.55], [7.79, 2.61, 7.92], [6.02, 9.97, 9.98], [2.52, 5.74, 6.27], [2.6, 9.99, 7.72], [7.29, 10.66, 5.49], [3.99, 0.91, 8.89], [9.27, 7.71, 0.28], [1.1, 8.1, 2.45], [6.62, 4.43, 9.35], [8.2, 9.03, 2.25], [7.68, 9.51, 7.93], [0.4, 2.42, 7.83], [1.53, 7.39, 11.09], [9.51, 4.98, 8.1], [5.85, 8.88, 3.75], [0.03, 3.95, 9.81], [5.69, 5.11, 2.08], [2.24, 4.28, 8.4], [9.65, 1.08, 6.72], [9.5, 3.52, 6.06], [5.15, 2.96, 7.85], [3.95, 0.09, 2.19], [11.19, 10.11, 4.07], [6.89, 0.92, 10.75], [1.97, 2.18, 9.98], [7.45, 1.92, 5.44], [4.47, 2.53, 11.02], [7.34, 3.43, 1.23], [0.67, 8.92, 9.1], [10.61, 6.18, 2.0], [5.03, 9.2, 7.88], [5.39, 0.64, 6.68], [11.26, 5.27, 6.31], [11.07, 6.55, 9.29], [3.06, 1.96, 6.64], [2.94, 1.62, 4.02]], "P": [[9.77, 4.96, 6.56], [5.82, 7.82, 4.85], [7.15, 4.58, 2.16], [6.85, 10.76, 11.1], [2.97, 10.73, 1.21]], "Si": [[6.57, 3.73, 7.89], [1.36, 5.11, 5.37], [6.39, 0.69, 5.38], [10.33, 5.18, 9.56], [1.09, 7.44, 9.57], [4.39, 1.63, 7.46], [9.08, 9.19, 0.93], [3.44, 1.62, 10.32], [4.97, 6.32, 1.17], [6.37, 8.89, 8.69], [1.21, 3.2, 8.99], [9.38, 6.24, 0.91], [2.95, 5.66, 7.86], [10.8, 9.02, 5.17], [3.94, 0.34, 3.84], [1.03, 9.7, 7.73], [8.56, 2.24, 6.56], [0.19, 6.9, 3.17], [11.25, 1.1, 7.0], [7.88, 9.43, 6.32], [2.1, 2.05, 5.32]]}}, "density": {"method": "The volume that VASP's r²SCAN+rVV10 gave after the learned potential's quench.", "known_error": "It was 4% from the measured density (root mean square) in 45 oxide glasses and dense films.", "g_per_cm3": 2.3}, "thermal_conductivity": {"method": "Calculated by the harmonic theory of Allen and Feldman, in r²SCAN+rVV10 without spin, by our plane-wave PAW DFT code. That relaxed the cell's atoms again at its volume, to 0.003 eV/Å, and found its force constants by perturbation theory, at 500 eV and Γ. They were interpolated to 4×4×4 wavevectors, with the long-ranged forces of the Born charges. A mode's diffusivity sums its couplings to the others by the heat flux, and we gave that sum's delta function a Gaussian's standard deviation of 1.5 meV, which is four spacings of the lower half of the modes. The modes have Bose–Einstein statistics, and the structure is frozen at every temperature. Anharmonicity, the long free paths of sound waves, any electrons' heat and a film's interfaces are left out.", "known_error": "It usually reads low, and it failed its check on films. For about 55 bulk oxide glasses at room temperature, it gave a median 0.8 of the measured value, and 0.65 to 1.1 for eight in ten. About a quarter of those were measured as diffusivities, which we multiplied by our own heat capacities. For 19 oxide and nitride films the median was 0.8 too, but that range was 0.5 to 1.6, and it predicted the changes between one laboratory's films no better than assuming none. In–Zn and In–Ga–Zn oxides read 0.45 to 0.75, and no oxide of Hf or Zr could be checked. Other temperatures are nearly unchecked, and the cold values can be much lower still, as Si₃N₄'s was at 100 K.", "at_300_k_w_per_m_k": 0.877, "along_x_y_and_z_at_300_k_w_per_m_k": [0.983, 0.779, 0.868], "by_temperature_w_per_m_k": {"100 K": 0.441, "150 K": 0.609, "200 K": 0.726, "250 K": 0.812, "300 K": 0.877, "400 K": 0.967, "500 K": 1.02, "600 K": 1.06}}, "dielectric_response": {"method": "Perturbation theory in r²SCAN+rVV10 by our DFT code, on a shifted 2×2×2 mesh, with the ions' part from the harmonic modes at Γ. One soft mode can dominate that part in a cell.", "known_error": "These weren't themselves checked against measurements. In 356 oxide cells both constants were a median 2% above those of a method in VASP, whose static constant erred by about 25% against measured oxides. That one was 1.6 to 1.8 times too high for five of nine films with much La or Zr, and only 0.4 to 0.6 of the four highest measured constants, those of Nb₂O₅, SrTa₂O₆, LaLuO₃ and a bismuth borate.", "electronic_dielectric_constant": 2.19, "static_dielectric_constant": 4.22, "mean_born_charges_e": {"Al": 2.66, "Mg": 2.03, "O": -1.6, "P": 3.47, "Si": 3.19}}, "run_times": ["r²SCAN+rVV10 relaxation, perturbation theory with a field and Allen–Feldman sums in our DFT code (99 atoms): 476 s on 16 vCPUs (AMD EPYC)."]}